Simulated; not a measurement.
{"formula": "Sr2AgTcO6", "space_group": "P2_1/c", "property": "refractive index and optical absorption", "method": {"name": "r²SCAN by independent particles, moved to HSE06's gap, without excitons, local fields, phonons or spin–orbit coupling", "program": "dft", "known_error": "In our tests on 54 crystals with direct gaps over 1.2 eV, it missed the refractive index measured below the gap by 3% on average, while Abbe numbers were about a quarter too high, and absorption near the edge was often only half the measured."}, "notes": ["The onsets share the error of HSE06's gap. In our tests on nine compounds of Cu with an early transition metal, HSE06 was usually too wide, by 0.3 eV on average, and in two such oxides of Ag it was within 0.25.", "Coordinates of k are in the reciprocal axes of the conventional cell.", "The remaining notes are on the crystal's structure and ground state.", "r²SCAN puts Cu's and Ag's filled d levels too high, so such a compound's gap is typically 0.8 to 1.5 eV too narrow, and can close."], "caution": "Some of these results are doubtful; see the notes after them.", "structure": {"cell": {"a": 5.696, "b": 6.099, "c": 9.659, "beta": 124.9}, "sites": [["Ag", "2a", 0, 0, 0], ["Sr", "4e", 0.2328, 0.0661, 0.7486], ["Tc", "2d", 0.5, 0, 0.5], ["O", "4e", 0.1845, 0.162, 0.4582], ["O", "4e", 0.2865, 0.7382, 0.4421], ["O", "4e", 0.3723, 0.04, 0.2736]], "relaxed_in": "r²SCAN", "starting_structure": "a calculated one from the Alexandria database"}, "values": {"refractive_index_at_long_wavelengths": 2.87, "electronic_permittivity": 8.25, "refractive_index_at_589_nm": 2.75, "refractive_index_at_589_nm_by_polarisation": {"perpendicular to the ab plane": 1.89, "along a": 3.04, "along b": 3.18}, "birefringence_at_long_wavelengths": 0.286, "birefringence_at_589_nm": 1.294, "abbe_number": null, "onset_of_direct_absorption_at_1_per_μm_eV": 1.37, "onset_above_band_gap_eV": 0.01, "onset_of_direct_absorption_at_10_per_μm_eV": 1.6, "direct_absorption_at_589_nm_per_μm": 41, "efficiency_of_an_ideal_solar_cell_0.5_μm_thick_by_direct_absorption_percent": 33.0}, "ground_state": {"method": "r²SCAN", "program": "dft", "energy_above_hull_meV_per_atom": 17, "magnetic_order": "none"}, "notes_on_the_results": {"notes": ["Every transition is moved up by 0.73 eV, which makes the least direct gap 1.36 eV, as in HSE06. That is also its band gap.", "The transition across r²SCAN's least direct gap, at the zone-boundary point k = (0.5, 0, 0), is weak: its Kane energy 2|p|²/m is 0.55 eV, as a mean over polarisations. The first transition at that point whose mean Kane energy is 1 eV or more lies 2.08 eV higher.", "Some polarisation reaches 1 per μm at 1.36 eV, and at 1.56 eV all of them do, a spread of 0.20 eV. The first polarisation lies nearly perpendicular to the ab plane and the last at 10° from a, 88° apart.", "Up to 8 eV, the mean ε₂, smoothed by 0.1 eV, has peaks of 9.9 at 2.0 eV, 9.2 at 3.8 eV, 2.9 at 5.6 eV and 3.4 at 6.7 eV.", "Light of 589 nm lies above the direct gap, so the index there is the real part of a complex one, which we haven't tested and which can change fast with the wavelength. The mean index doesn't rise from 656 nm to 486, where it is 3.26 and 1.85, so it has no Abbe number.", "Sunlight (AM1.5G) offers 34.4 mA/cm² above the band gap of 1.36 eV, of which a film 500 nm thick on a mirror, with no reflection at its front, absorbs 33.8. With only the radiative loss of a perfect absorber with that gap, a film's efficiency would be 33.0%. That is as uncertain as the absorption near the edge.", "The shift exceeds the gap that it corrects, so the strength of the absorption near the edge is uncertain."]}, "run_times": {"this_property": ["HSE06 single point with band energies (20 atoms, 60 k-points, bands at 9 k-points): 55 s on 16 vCPUs (Intel Xeon).", "r²SCAN single point with independent-particle optics (20 atoms, 120 k-points, 60-point k-mesh for the optics, 180 bands, k·p interpolation between the k-points): 38 s on 16 vCPUs (Intel Xeon).", "r²SCAN single point with independent-particle optics (20 atoms, 120 k-points, 1 k-point for the optics, 56 empty bands): 12 s on 16 vCPUs (AMD EPYC).", "Together these used 28 vCPU-minutes."]}}